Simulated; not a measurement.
{"formula": "Rh2Pd3Pt2", "space_group": "C2/m", "property": "orbital make-up of the electronic states", "method": {"name": "r²SCAN, with Löwdin's projections of the states", "program": "our DFT code", "known_error": "In our tests on 61 crystals, our DFT code and VASP agreed within 0.05 eV on a centre and 1 point on a share nine times in ten, but another choice of orbitals often changes a share by 10 to 60% of itself, and typically moves a centre by 0.1 eV, or by 0.3 for an early metal's d and 0.7 for a metal's p."}, "notes": ["Our DFT code projects the states on free atoms' orbitals, made orthogonal by Löwdin's method, and our own script averages over energy, so counts and shares are approximate.", "A shell's centre is the mean energy of the middle 80% of its filled states, over all its element's atoms, and its marks are the means around their 10% and 90% points. Its count includes its share of the bonds, so a formally empty shell has one too.", "Energies are from the Fermi level, and states are counted down to −12 eV. A shell may have gaps between its marks, so its centre is a mean and needn't be a level. Weight in a distant band can pull a mark far out, and the centre too.", "Densities of states are of both spins, and are converged to about 5%, except beside narrow peaks and in dips. Those at the Fermi level are averaged over about 0.1 eV, so beside a steep edge they take in its tail.", "The rest of the states lies in shells that aren't named, such as most elements' outer s, or in no orbital, as between the atoms. Most metals' empty p shells aren't projected on, so their neighbours' counts and shares take in part of that weight.", "These states are calculated without spin–orbit coupling, which would split Pt 5d.", "The remaining notes are on the crystal's structure and ground state.", "The magnetic orders were compared without spin–orbit coupling, which is strong on Rh, and can change which is lowest.", "r²SCAN can give a metal moments that are too large, or that the real one lacks, and can choose the wrong order."], "structure": {"cell": {"a": 8.71, "b": 3.894, "c": 6.188, "beta": 98.33}, "sites": [["Rh", "4i", 0.4273, 0, 0.2919], ["Pd", "2a", 0, 0, 0], ["Pd", "4i", 0.2861, 0, 0.8569], ["Pt", "4i", 0.1408, 0, 0.4256]], "relaxed_in": "r²SCAN", "starting_structure": "a calculated one from the Alexandria database"}, "values": {"filled_shells": {"Rh 4d": {"electrons_per_atom": 8.1, "centre_eV": -2.65, "lower_mark_eV": -5.3, "upper_mark_eV": -0.5}, "Pd 4d": {"electrons_per_atom": 9.2, "centre_eV": -2.86, "lower_mark_eV": -5.1, "upper_mark_eV": -0.7}, "Pt 5d": {"electrons_per_atom": 8.9, "centre_eV": -3.46, "lower_mark_eV": -5.7, "upper_mark_eV": -0.7}}, "states_at_the_fermi_level_per_eV_per_atom": 1.0, "mean_states_per_eV_per_atom_in_ranges_from_the_fermi_level": {"−1.5 to 0 eV": 1.46, "−0.3 to 0 eV": 1.31, "0 to 0.3 eV": 0.91, "0 to 1.5 eV": 0.67}, "shares_at_the_fermi_level_percent": {"Rh 4d": 36, "Pd 4d": 31, "Pt 5d": 27, "the rest": 6}, "states_at_the_fermi_level_per_eV_per_atom_of_its_element": {"Rh 4d": 1.28, "Pd 4d": 0.72, "Pt 5d": 0.94}}, "ground_state": {"method": "r²SCAN", "program": "our DFT code", "energy_above_hull_meV_per_atom": 36, "magnetic_order": "ferromagnetic"}, "notes_on_the_results": {"notes": ["Within 1.5 eV of the Fermi level the density of states, per eV and atom and averaged over about 0.1 eV, is highest (1.79) at −0.40 eV. Within 1.5 eV of the Fermi level it is lowest (0.23) at the upper end of that range."]}, "run_times": {"this_property": ["Our DFT code, r²SCAN single point with density of states (7 atoms, 600 k-points, 3,971-point k-mesh for the density of states, spin-polarised): 90 s on 16 vCPUs (AMD EPYC)."]}}